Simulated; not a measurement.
{"material": "amorphous SiO₂/largely crystalline HfO₂ with an oxide layer of 75% Mg and 25% Ta", "family": "dipole layers between amorphous silica and largely crystalline hafnia", "design": {"dopant": "Mg", "codopant": "Ta", "share": 25}, "added_cations_1e14_per_cm2": {"Mg": 5.44, "Ta": 1.81}, "method": "Learned potentials made this structure. NEP89 quenched the two films, and PET-MAD relaxed them, and then, with every mass set to 25 u, melted the middle of the stack at 5000 K, held it at 3200 K for 4.5 ps, cooled it to 1400 K in 9 ps and then to 100 K, and relaxed it. r²SCAN at 500 eV (PAW, Γ point, dipole correction) then relaxed it for up to 12 steps, towards 0.12 eV/Å. Atoms tagged 0 stayed where the potentials put them, and those tagged 2 moved as one body. The undoped stacks' and crystalline oxides' values were calculated beforehand in the DFT code, with the same PAW files. A threshold shift is the vacuum step of a blank, which is the same stack with a layer of HfO₂, less this stack's.", "check_against_measurements": "This method missed its check: for six elements, differences between mean shifts were 0.32 V off, where 0.25 was allowed and predicting no change gives 0.44. That supports a large change's direction, and not its size. The other quantities are unchecked.", "limits": "There is no silicon channel, gate metal or fixed charge, and the layer was put at the interface by hand. The potentials have no explicit long-range electrostatics. PET-MAD's energies favour large dipoles more than r²SCAN's do, so it probably exaggerates differences between layers. The slab's free faces can set its gap. The melt's height is fixed by an assumed volume for each oxide, which the added thickness mostly repeats.", "note": "This is one small glass. Its step scatters from glass to glass by 0.6 to 1.2 V, depending on the layer, so only the mean of many is a prediction. A state's shares are as the DFT code divides it among the atoms, and another division would give other shares.", "zero_of_the_shifts": "The blank only adds HfO₂ to HfO₂, which should shift nothing, yet its vacuum step lies 0.26 ± 0.05 V from that of the stack with no layer, for an unknown cause. So the zero of these shifts is unsure by about that much, and those from the blank were mostly more negative than the measured ones.", "threshold_shift_of_all_cells_V": {"mean": -0.267, "standard_error": 0.081, "cells": 128, "mean_from_the_stack_with_no_layer": -0.003}, "r2SCAN": {"vacuum_step_hafnia_less_silica_eV": -1.607, "slab_gap_eV": 3.714, "highest_filled_state_shares": {"O": 0.94, "Si": 0.04, "Hf": 0.0, "Mg": 0.01, "Ta": 0.0}, "lowest_empty_state_shares": {"O": 0.37, "Si": 0.01, "Hf": 0.16, "Mg": 0.01, "Ta": 0.45}, "threshold_shift_V": 0.84, "largest_force_left_eV_per_angstrom": 0.109, "dopants": {"Mg": {"effective_coordination_number": 3.93, "oxygen_bond_angstrom": 2.022, "share_of_its_oxygens_on_Si": 0.33, "share_of_its_oxygens_on_Hf": 0.75}, "Ta": {"effective_coordination_number": 4.63, "oxygen_bond_angstrom": 1.906, "share_of_its_oxygens_on_Si": 0.2, "share_of_its_oxygens_on_Hf": 0.8}}, "Si_O_Si_bridges": 43, "oxygens_on_one_Si": 10, "O_O_bonds": 0}, "structure_from_the_learned_potentials": {"cell_angstrom": [10.5, 10.5, 29.0], "elements": "O Si Si O O Si Si O O Si O O O O O O Si Si O O O O O Si O O O O O Si O O Si Si Si O O O O O Si O Si O O Si O Si O O O O O O Si Si Si O Si O Si O O O O O Si Si Si O O O O O Hf O O O O O Hf O Hf O Hf O O O O Hf O O O O O Hf O Hf Hf O Hf O O Hf Hf O O O O Hf O O Hf O O Hf Hf O Hf Hf O Hf Hf O O O Hf O O O O Hf O Hf O O Hf Hf O O O O O O Mg O O O O O O Mg Mg Ta Mg O O O O O Mg Ta Mg", "tags": "1000100101101101111100110000111110100111001011001001100111001011001001112222122121212212112222211222212112121122122112121111112121122112221111111111111111111111111", "positions_angstrom": [[2.128, 6.382, 10.768], [0.858, 0.258, 6.863], [0.683, 7.931, 6.515], [0.767, 7.976, 8.145], [8.94, 0.115, 11.999], [5.648, 7.048, 6.769], [1.409, 3.101, 6.928], [6.449, 0.244, 12.417], [6.904, 7.275, 5.717], [9.792, 2.382, 14.343], [9.449, 8.239, 12.796], [8.52, 2.298, 8.39], [4.507, 9.894, 11.148], [8.309, 2.129, 13.529], [2.857, 6.079, 8.235], [0.477, 2.229, 13.25], [3.408, 8.612, 11.049], [6.078, 9.497, 11.356], [7.636, 5.734, 11.837], [3.507, 2.353, 10.191], [10.346, 3.455, 6.67], [1.143, 9.414, 5.981], [1.415, 3.977, 10.969], [10.046, 9.469, 11.882], [4.306, 6.373, 6.113], [8.108, 4.556, 7.169], [7.948, 8.412, 7.802], [8.141, 2.042, 5.917], [0.849, 10.132, 12.605], [8.014, 2.911, 9.809], [10.208, 6.055, 11.227], [2.161, 9.113, 10.217], [6.664, 6.632, 12.733], [8.178, 8.204, 6.181], [7.815, 1.194, 12.285], [1.36, 10.481, 8.386], [1.685, 6.778, 5.987], [4.92, 2.773, 17.65], [6.664, 9.486, 9.851], [5.249, 3.08, 12.392], [8.206, 0.493, 6.471], [6.148, 6.028, 7.918], [1.15, 5.426, 11.631], [6.993, 0.261, 7.566], [4.223, 7.561, 10.064], [1.34, 1.174, 12.35], [1.627, 2.932, 8.515], [8.802, 3.104, 6.994], [10.161, 9.146, 10.298], [5.395, 8.51, 7.499], [6.852, 3.969, 9.42], [1.103, 1.484, 10.786], [3.131, 8.198, 12.526], [9.749, 0.4, 6.985], [2.838, 5.842, 6.641], [1.983, 2.704, 10.078], [8.836, 5.434, 10.788], [9.093, 3.83, 10.601], [6.639, 9.308, 8.234], [1.596, 1.596, 6.295], [4.506, 4.475, 12.104], [2.412, 4.269, 6.355], [8.157, 1.024, 19.159], [7.452, 1.855, 10.857], [9.667, 7.594, 5.992], [8.064, 9.692, 5.476], [3.41, 6.167, 9.803], [0.899, 9.18, 9.236], [7.376, 5.182, 8.486], [8.386, 6.071, 9.366], [1.098, 5.666, 13.245], [4.296, 5.003, 10.554], [4.612, 6.441, 21.713], [4.282, 8.19, 23.524], [3.134, 9.941, 23.098], [7.091, 4.691, 23.477], [9.932, 3.834, 15.083], [9.535, 8.194, 23.521], [7.134, 9.944, 21.518], [7.735, 9.204, 15.246], [0.47, 1.191, 21.991], [2.377, 1.34, 15.705], [5.727, 4.69, 21.999], [5.206, 5.875, 12.897], [3.137, 2.94, 23.095], [1.839, 4.696, 23.474], [2.759, 4.041, 18.721], [7.14, 6.435, 21.516], [5.776, 8.175, 19.855], [6.348, 6.309, 19.099], [4.61, 2.941, 21.705], [4.608, 9.944, 21.713], [9.861, 6.444, 21.708], [1.838, 1.191, 23.464], [9.534, 4.696, 23.524], [6.48, 9.994, 19.208], [2.45, 9.378, 17.282], [8.39, 6.441, 23.101], [5.725, 1.193, 22.002], [9.532, 1.187, 23.519], [8.388, 2.942, 23.106], [2.944, 6.993, 18.586], [1.884, 2.945, 21.511], [9.226, 2.727, 19.726], [1.214, 5.394, 15.19], [7.14, 2.942, 21.52], [0.079, 1.3, 19.953], [9.86, 2.945, 21.716], [7.113, 1.163, 16.482], [9.116, 4.856, 16.919], [9.854, 9.941, 21.703], [7.093, 8.191, 23.47], [3.461, 2.73, 14.317], [1.884, 9.938, 21.51], [1.889, 6.441, 21.511], [4.152, 2.725, 19.541], [1.625, 5.579, 19.009], [4.279, 1.196, 23.523], [1.119, 10.361, 16.101], [3.136, 6.44, 23.099], [9.581, 6.391, 15.498], [5.928, 10.03, 15.639], [9.665, 9.884, 19.423], [0.625, 5.407, 17.286], [0.083, 4.489, 19.909], [8.104, 8.928, 18.776], [0.475, 4.695, 21.997], [7.293, 4.155, 16.211], [1.841, 8.193, 23.468], [4.997, 3.965, 15.12], [0.571, 8.564, 19.818], [8.388, 9.94, 23.1], [7.091, 1.195, 23.478], [3.758, 7.833, 17.001], [5.485, 6.568, 17.286], [4.281, 4.687, 23.518], [0.474, 8.195, 21.993], [5.723, 8.192, 21.999], [9.378, 3.053, 17.791], [2.868, 1.376, 18.925], [5.542, 4.64, 19.84], [4.74, 8.502, 15.156], [2.735, 6.734, 15.576], [5.52, 1.204, 19.918], [6.102, 5.665, 15.581], [2.883, 1.367, 12.846], [10.447, 0.015, 17.692], [5.404, 9.622, 17.507], [9.968, 1.186, 15.421], [7.228, 6.749, 14.248], [8.085, 5.74, 18.354], [2.472, 2.618, 17.259], [2.186, 10.001, 19.295], [9.054, 8.006, 14.645], [3.751, 7.235, 13.931], [3.194, 4.32, 13.039], [6.405, 8.12, 12.118], [0.096, 8.87, 15.19], [5.064, 1.371, 15.024], [2.306, 3.829, 15.613], [8.938, 1.219, 17.089], [6.006, 2.719, 16.182], [4.456, 1.478, 11.536]]}, "structure_after_r2SCAN": {"cell_angstrom": [10.5, 10.5, 29.0], "elements": "O Si Si O O Si Si O O Si O O O O O O Si Si O O O O O Si O O O O O Si O O Si Si Si O O O O O Si O Si O O Si O Si O O O O O O Si Si Si O Si O Si O O O O O Si Si Si O O O O O Hf O O O O O Hf O Hf O Hf O O O O Hf O O O O O Hf O Hf Hf O Hf O O Hf Hf O O O O Hf O O Hf O O Hf Hf O Hf Hf O Hf Hf O O O Hf O O O O Hf O Hf O O Hf Hf O O O O O O Mg O O O O O O Mg Mg Ta Mg O O O O O Mg Ta Mg", "tags": "1000100101101101111100110000111110100111001011001001100111001011001001112222122121212212112222211222212112121122122112121111112121122112221111111111111111111111111", "positions_angstrom": [[2.14, 6.314, 10.756], [0.858, 0.258, 6.863], [0.683, 7.931, 6.515], [0.767, 7.976, 8.145], [8.987, 0.098, 11.932], [5.648, 7.048, 6.769], [1.409, 3.101, 6.928], [6.508, 0.11, 12.417], [6.904, 7.275, 5.717], [9.831, 2.202, 14.236], [9.369, 8.152, 12.699], [8.52, 2.298, 8.39], [4.529, 9.829, 11.126], [8.314, 2.048, 13.475], [2.857, 6.079, 8.235], [0.518, 2.116, 13.144], [3.408, 8.565, 11.039], [6.089, 9.401, 11.34], [7.608, 5.635, 11.749], [3.507, 2.33, 10.158], [10.346, 3.455, 6.67], [1.143, 9.414, 5.981], [1.384, 3.903, 10.943], [10.02, 9.386, 11.85], [4.306, 6.373, 6.113], [8.108, 4.556, 7.169], [7.948, 8.412, 7.802], [8.141, 2.042, 5.917], [0.848, 10.015, 12.564], [7.988, 2.879, 9.802], [10.211, 5.983, 11.246], [2.177, 9.088, 10.198], [6.638, 6.511, 12.655], [8.178, 8.204, 6.181], [7.818, 1.119, 12.228], [1.36, 10.481, 8.386], [1.685, 6.778, 5.987], [4.99, 2.504, 17.446], [6.688, 9.448, 9.849], [5.325, 2.967, 12.239], [8.206, 0.493, 6.471], [6.148, 6.028, 7.918], [1.162, 5.351, 11.606], [6.993, 0.261, 7.566], [4.228, 7.508, 10.07], [1.363, 1.042, 12.262], [1.627, 2.932, 8.515], [8.802, 3.104, 6.994], [10.153, 9.093, 10.267], [5.395, 8.51, 7.499], [6.852, 3.969, 9.42], [1.116, 1.392, 10.711], [3.12, 8.176, 12.519], [9.749, 0.4, 6.985], [2.838, 5.842, 6.641], [1.978, 2.651, 10.057], [8.854, 5.368, 10.758], [9.087, 3.76, 10.603], [6.639, 9.308, 8.234], [1.596, 1.596, 6.295], [4.519, 4.329, 11.998], [2.412, 4.269, 6.355], [8.205, 0.623, 18.937], [7.425, 1.776, 10.806], [9.667, 7.594, 5.992], [8.064, 9.692, 5.476], [3.418, 6.12, 9.785], [0.899, 9.18, 9.236], [7.376, 5.182, 8.486], [8.434, 6.034, 9.342], [1.174, 5.604, 13.211], [4.3, 4.932, 10.478], [4.617, 6.023, 21.459], [4.287, 7.773, 23.27], [3.138, 9.523, 22.844], [7.096, 4.273, 23.223], [9.996, 3.63, 14.991], [9.54, 7.776, 23.267], [7.139, 9.527, 21.264], [7.79, 8.989, 15.171], [0.475, 0.774, 21.737], [2.368, 1.136, 15.546], [5.732, 4.273, 21.745], [5.191, 5.733, 12.821], [3.142, 2.523, 22.841], [1.844, 4.279, 23.22], [2.8, 3.796, 18.586], [7.144, 6.017, 21.262], [5.79, 7.81, 19.62], [6.362, 5.934, 18.917], [4.615, 2.523, 21.45], [4.613, 9.526, 21.459], [9.866, 6.027, 21.454], [1.842, 0.774, 23.21], [9.539, 4.279, 23.27], [6.526, 9.622, 18.978], [2.505, 9.114, 17.067], [8.395, 6.024, 22.847], [5.73, 0.776, 21.748], [9.537, 0.769, 23.265], [8.393, 2.524, 22.852], [3.028, 6.73, 18.425], [1.889, 2.527, 21.257], [9.306, 2.32, 19.469], [1.234, 5.231, 15.146], [7.145, 2.524, 21.265], [0.144, 0.866, 19.697], [9.865, 2.528, 21.461], [7.12, 0.88, 16.299], [9.163, 4.561, 16.804], [9.859, 9.524, 21.449], [7.098, 7.773, 23.215], [3.45, 2.548, 14.223], [1.889, 9.521, 21.256], [1.894, 6.023, 21.257], [4.198, 2.396, 19.293], [1.69, 5.354, 18.906], [4.284, 0.778, 23.269], [1.183, 10.077, 15.874], [3.141, 6.022, 22.845], [9.554, 6.15, 15.423], [5.935, 9.784, 15.424], [9.702, 9.456, 19.151], [0.646, 5.204, 17.194], [0.131, 4.092, 19.675], [8.127, 8.533, 18.501], [0.48, 4.278, 21.742], [7.346, 3.9, 16.032], [1.846, 7.776, 23.214], [5.02, 3.725, 14.96], [0.575, 8.104, 19.566], [8.393, 9.523, 22.846], [7.095, 0.778, 23.224], [3.862, 7.583, 16.854], [5.541, 6.256, 17.097], [4.286, 4.269, 23.264], [0.479, 7.777, 21.739], [5.727, 7.775, 21.745], [9.447, 2.683, 17.554], [2.864, 1.103, 18.663], [5.548, 4.253, 19.618], [4.8, 8.228, 14.968], [2.791, 6.507, 15.472], [5.518, 0.802, 19.669], [6.132, 5.391, 15.396], [2.914, 1.207, 12.724], [10.473, -0.372, 17.44], [5.428, 9.306, 17.286], [10.004, 0.927, 15.22], [7.246, 6.566, 14.149], [8.106, 5.331, 18.277], [2.351, 2.399, 17.123], [2.212, 9.726, 19.048], [9.059, 7.769, 14.546], [3.699, 7.0, 13.783], [3.209, 4.131, 12.927], [6.373, 8.006, 12.075], [0.175, 8.55, 15.012], [5.074, 1.136, 14.831], [2.312, 3.644, 15.513], [8.955, 0.838, 16.862], [6.061, 2.459, 15.974], [4.476, 1.384, 11.424]]}, "run_times": ["melt and quench of 2 cells with the learned potential PET-MAD, 64 runs (163 atoms): 2,509 to 5,820 s each on 4 vCPUs (AMD EPYC, Intel Xeon).", "r²SCAN relaxation, 128 runs (163 atoms): 96 to 949 s each on 16 vCPUs (AMD EPYC, Intel Xeon).", "HSE06 single point, 4 runs (163 atoms): 372 to 1,101 s each on 16 vCPUs (AMD EPYC, Intel Xeon)."]}